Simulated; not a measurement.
{"formula": "La5In4Ga", "space_group": "P4/mmm", "property": "orbital make-up of the electronic states", "method": {"name": "r²SCAN, with Löwdin's projections of the states", "program": "our DFT code", "known_error": "In our tests on 61 crystals, our DFT code and VASP agreed within 0.05 eV on a centre and 1 point on a share nine times in ten, but another choice of orbitals often changes a share by 10 to 60% of itself, and typically moves a centre by 0.1 eV, or by 0.3 for an early metal's d and 0.7 for a metal's p."}, "notes": ["Our DFT code projects the states on free atoms' orbitals, made orthogonal by Löwdin's method, and our own script averages over energy, so counts and shares are approximate.", "A shell's centre is the mean energy of the middle 80% of its filled states, over all its element's atoms, and its marks are the means around their 10% and 90% points. Its count includes its share of the bonds, so a formally empty shell has one too.", "Energies are from the Fermi level, and states are counted down to −12 eV, or −17 for La 5d, In 5s, In 5p, Ga 4s and Ga 4p. A shell may have gaps between its marks, so its centre is a mean and needn't be a level. Weight in a distant band can pull a mark far out, and the centre too.", "Densities of states are of both spins, and are converged to about 5%, except beside narrow peaks and in dips. Those at the Fermi level are averaged over about 0.1 eV, so beside a steep edge they take in its tail.", "The rest of the states lies in shells that aren't named, such as most elements' outer s, or in no orbital, as between the atoms. Most metals' empty p shells aren't projected on, so their neighbours' counts and shares take in part of that weight.", "The d shell of La is wide enough to take in part of the neighbours' states, so its weight in the filled states and at the Fermi level can be too high.", "The f shell of La is empty in the free atom, so its count is mixed in from other states, and its weight in the filled states and at the Fermi level depends much on the projection.", "These states are calculated without spin–orbit coupling, which would split In 5p."], "values": {"filled_shells": {"La 5d": {"electrons_per_atom": 2.2, "centre_eV": -1.77, "lower_mark_eV": -5.4, "upper_mark_eV": -0.2}, "La 4f": {"electrons_per_atom": 0.1, "centre_eV": -1.0, "lower_mark_eV": -3.3, "upper_mark_eV": -0.2}, "In 5s": {"electrons_per_atom": 1.2, "centre_eV": -5.33, "lower_mark_eV": -6.2, "upper_mark_eV": -3.6}, "In 5p": {"electrons_per_atom": 1.9, "centre_eV": -1.44, "lower_mark_eV": -3.6, "upper_mark_eV": -0.4}, "Ga 4s": {"electrons_per_atom": 1.3, "centre_eV": -5.95, "lower_mark_eV": -6.6, "upper_mark_eV": -4.4}, "Ga 4p": {"electrons_per_atom": 1.9, "centre_eV": -1.5, "lower_mark_eV": -3.1, "upper_mark_eV": -0.4}}, "states_at_the_fermi_level_per_eV_per_atom": 0.44, "mean_states_per_eV_per_atom_in_ranges_from_the_fermi_level": {"−1.5 to 0 eV": 0.77, "−0.3 to 0 eV": 0.71, "0 to 0.3 eV": 0.35, "0 to 1.5 eV": 1.19}, "shares_at_the_fermi_level_percent": {"La 5d": 64, "In 5p": 19, "La 4f": 6, "Ga 4p": 5, "In 5s": 3, "Ga 4s": 1, "the rest": 3}, "states_at_the_fermi_level_per_eV_per_atom_of_its_element": {"La 5d": 0.56, "La 4f": 0.057, "In 5s": 0.033, "In 5p": 0.21, "Ga 4s": 0.034, "Ga 4p": 0.21}}, "structure": {"cell": {"a": 3.888, "c": 19.927}, "sites": [["La", "1a", 0, 0, 0], ["La", "2g", 0, 0, 0.205], ["La", "2g", 0, 0, 0.409], ["In", "2h", 0.5, 0.5, 0.1026], ["In", "2h", 0.5, 0.5, 0.3066], ["Ga", "1d", 0.5, 0.5, 0.5]], "relaxed_in": "r²SCAN", "starting_structure": "a calculated one from the Alexandria database"}, "ground_state": {"method": "r²SCAN", "program": "our DFT code", "energy_above_hull_meV_per_atom": 32, "magnetic_order": "none"}, "notes_on_the_results": {"notes": ["Within 1.5 eV of the Fermi level the density of states, per eV and atom and averaged over about 0.1 eV, is highest (1.88) at +0.80 eV. Within 1.5 eV of the Fermi level it is lowest (0.35) at +0.25 eV."]}, "run_times": {"this_property": ["Our DFT code, r²SCAN single point with density of states (10 atoms, 243 k-points, 1,156-point k-mesh for the density of states): 24 s on 16 vCPUs (AMD EPYC)."]}}